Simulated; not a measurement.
{"material": "amorphous SiO₂/largely crystalline HfO₂ with an oxide layer of 50% Ga and 50% Yb", "family": "dipole layers between amorphous silica and largely crystalline hafnia", "design": {"dopant": "Ga", "codopant": "Yb", "share": 50}, "added_cations_1e14_per_cm2": {"Ga": 3.63, "Yb": 3.63}, "method": "Learned potentials made this structure. NEP89 quenched the two films, and PET-MAD relaxed them, and then, with every mass set to 25 u, melted the middle of the stack at 5000 K, held it at 3200 K for 4.5 ps, cooled it to 1400 K in 9 ps and then to 100 K, and relaxed it. r²SCAN in VASP at 420 eV (PAW, Γ point, dipole correction) then relaxed it for up to 12 steps, towards 0.12 eV/Å. Atoms tagged 0 stayed where the potentials put them, and those tagged 2 moved as one body. A threshold shift is the vacuum step of a blank, which is the same stack with a layer of HfO₂, less this stack's. The learned potential is poor for open 4f shells, so it melted Lu in place of Yb, and only the DFT relaxation tells the two apart. There Yb is trivalent, with its 4f electrons held in the core, so their levels are left out of the gap. Our DFT code has no PAW file of Eu, Gd or Yb with 4f in the core, so VASP calculated these cells. The undoped ones are our DFT code's.", "check_against_measurements": "This method missed its check: for six elements, differences between mean shifts were 0.32 V off, where 0.25 was allowed and predicting no change gives 0.44. That supports a large change's direction, and not its size. The other quantities are unchecked. No measured shift was compared for Ga. No measured shift was compared for Yb.", "limits": "There is no silicon channel, gate metal or fixed charge, and the layer was put at the interface by hand. The potentials have no explicit long-range electrostatics. PET-MAD's energies favour large dipoles more than r²SCAN's do, so it probably exaggerates differences between layers. The slab's free faces can set its gap. The melt's height is fixed by an assumed volume for each oxide, which the added thickness mostly repeats.", "note": "This is one small glass. Its step scatters from glass to glass by 0.6 to 1.2 V, depending on the layer, so only the mean of many is a prediction. A state's shares are of its weight inside VASP's PAW spheres, and another division would give other shares.", "zero_of_the_shifts": "The blank only adds HfO₂ to HfO₂, which should shift nothing, yet its vacuum step lies 0.26 ± 0.05 V from that of the stack with no layer, for an unknown cause. So the zero of these shifts is unsure by about that much, and those from the blank were mostly more negative than the measured ones.", "threshold_shift_of_all_cells_V": {"mean": 0.029, "standard_error": 0.077, "cells": 128, "mean_from_the_stack_with_no_layer": 0.294}, "r2SCAN": {"vacuum_step_hafnia_less_silica_eV": -2.52, "slab_gap_eV": 3.02, "highest_filled_state_shares": {"O": 0.97, "Si": 0.0, "Hf": 0.0, "Yb": 0.0, "Ga": 0.02}, "lowest_empty_state_shares": {"O": 0.15, "Si": 0.0, "Hf": 0.85, "Yb": 0.0, "Ga": 0.0}, "threshold_shift_V": 1.504, "largest_force_left_eV_per_angstrom": 0.117, "dopants": {"Ga": {"effective_coordination_number": 3.86, "oxygen_bond_angstrom": 1.846, "share_of_its_oxygens_on_Si": 0.86, "share_of_its_oxygens_on_Hf": 0.21}, "Yb": {"effective_coordination_number": 5.27, "oxygen_bond_angstrom": 2.206, "share_of_its_oxygens_on_Si": 0.5, "share_of_its_oxygens_on_Hf": 0.65}}, "Si_O_Si_bridges": 38, "oxygens_on_one_Si": 20, "O_O_bonds": 0}, "structure_from_the_learned_potentials": {"cell_angstrom": [10.5, 10.5, 29.0], "elements": "O Si O O O Si Si Si Si O O Si O O O O Si O O O O O O Si O Si O O O O O Si O O O O Si O O Si O O Si O Si Si O O O Si Si Si Si O Si Si O Si O O O Si Si O O O O O O O O O O Hf O O O Hf Hf Hf O O O Hf O O O O Hf Hf Hf Hf O Hf Hf O O O O O Hf Hf O O O Hf Hf Hf O O O O O O O Hf O O O O O O O Hf O O Hf Hf Hf O O Hf O O O O Hf O O O O O O Hf O O O O Yb O O O Ga O O Yb Ga O Yb Ga Yb Ga O O", "tags": "10011101111111000001100011010111011110101011100001010001110100000111000122221112212121111111212211222121222122221112111221121212211122112211221211111111111111111111", "positions_angstrom": [[5.606, 1.137, 16.948], [4.524, 10.298, 5.858], [1.972, 4.996, 6.404], [5.404, 9.027, 9.56], [0.329, 9.193, 14.703], [2.954, 3.943, 9.894], [3.104, 3.962, 6.975], [8.889, 5.651, 13.547], [8.063, 7.064, 10.992], [1.021, 8.789, 10.044], [5.584, 8.534, 16.058], [2.093, 9.607, 10.922], [4.116, 4.048, 11.066], [7.365, 3.894, 10.755], [4.598, 0.019, 7.496], [3.506, 0.895, 5.195], [0.924, 6.164, 6.87], [7.426, 4.479, 6.252], [9.435, 8.549, 8.568], [10.473, 1.81, 18.125], [8.598, 0.303, 9.766], [1.912, 10.171, 6.8], [0.801, 6.593, 8.439], [9.848, 1.529, 6.203], [2.542, 8.609, 12.106], [7.814, 3.415, 12.202], [3.828, 8.836, 5.634], [0.468, 1.331, 14.388], [4.62, 3.964, 6.308], [1.945, 3.917, 20.164], [5.532, 10.31, 11.882], [0.03, 7.676, 9.399], [3.237, 8.404, 8.153], [8.295, 1.69, 16.616], [6.538, 3.562, 13.24], [1.1, 6.956, 16.013], [6.79, 1.698, 15.944], [7.57, 10.186, 7.452], [9.124, 4.17, 12.817], [2.565, 8.672, 6.678], [1.52, 0.348, 11.847], [9.697, 3.078, 6.609], [4.744, 7.291, 15.431], [7.371, 8.508, 11.118], [3.624, 7.651, 12.816], [2.15, 1.126, 6.078], [9.974, 0.565, 7.516], [9.91, 5.659, 6.486], [6.497, 2.114, 6.839], [5.806, 8.93, 11.138], [7.138, 0.727, 6.268], [8.978, 0.913, 11.217], [8.919, 4.444, 6.957], [8.658, 4.427, 8.576], [4.135, 9.626, 8.781], [7.3, 4.727, 9.403], [3.197, 10.261, 9.95], [10.412, 7.643, 15.155], [6.092, 4.233, 8.454], [6.626, 0.869, 14.603], [2.488, 2.455, 6.974], [8.942, 10.105, 8.334], [6.124, 3.7, 6.91], [1.508, 7.546, 6.196], [8.492, 1.073, 5.423], [7.224, 6.278, 9.838], [7.761, 1.767, 12.006], [9.645, 7.022, 10.592], [3.309, 4.565, 8.44], [6.03, 0.002, 5.322], [0.724, 1.404, 5.346], [1.742, 4.793, 10.624], [3.656, 2.6, 21.987], [5.406, 3.717, 22.268], [0.159, 5.127, 21.786], [5.399, 5.088, 23.737], [8.947, 1.143, 19.994], [7.244, 10.446, 19.757], [7.185, 5.512, 19.538], [7.158, 1.134, 23.378], [7.156, 10.377, 21.796], [6.771, 1.777, 19.102], [1.904, 10.338, 23.75], [5.368, 2.936, 18.142], [7.153, 7.851, 21.979], [5.362, 9.501, 20.08], [1.835, 9.22, 20.159], [9.149, 7.816, 16.144], [3.42, 10.41, 19.639], [2.196, 2.374, 14.67], [0.346, 5.292, 19.623], [2.2, 5.6, 16.842], [3.644, 5.128, 21.786], [1.961, 2.593, 18.344], [8.909, 3.716, 22.271], [8.902, 5.09, 23.738], [3.882, 1.769, 18.84], [5.366, 3.971, 20.042], [8.911, 10.338, 23.748], [5.406, 10.338, 23.751], [5.403, 8.968, 22.278], [3.699, 5.287, 19.744], [3.653, 10.376, 21.794], [3.725, 9.589, 17.855], [0.158, 2.601, 21.989], [3.649, 6.379, 23.372], [1.906, 3.718, 22.275], [0.126, 10.48, 19.665], [0.157, 10.378, 21.79], [0.152, 7.852, 21.982], [5.41, 2.281, 23.797], [1.898, 7.531, 23.801], [9.05, 4.001, 20.048], [5.247, 6.521, 19.692], [6.125, 3.249, 15.982], [3.657, 1.131, 23.378], [7.248, 9.419, 18.076], [9.266, 6.479, 19.303], [5.4, 6.043, 14.708], [1.908, 2.28, 23.805], [5.404, 7.528, 23.8], [0.734, 4.345, 17.876], [7.128, 6.849, 18.074], [7.151, 6.381, 23.367], [10.05, 2.099, 11.04], [7.148, 5.127, 21.782], [8.772, 8.081, 18.057], [8.904, 8.969, 22.274], [0.158, 1.129, 23.378], [2.336, 4.137, 15.526], [2.063, 6.292, 18.99], [8.621, 2.59, 18.626], [7.16, 2.602, 21.984], [8.899, 7.53, 23.798], [7.206, 4.096, 18.174], [2.028, 1.441, 16.584], [1.902, 8.969, 22.275], [3.651, 7.851, 21.988], [10.29, 9.586, 17.89], [3.016, 6.206, 13.118], [1.902, 5.089, 23.748], [8.907, 2.281, 23.804], [8.892, 9.114, 20.123], [0.152, 6.382, 23.371], [2.41, 2.409, 9.827], [3.6, 4.176, 17.989], [8.161, 5.319, 14.935], [10.132, 6.651, 13.874], [5.556, 1.518, 12.948], [7.93, 6.379, 12.454], [9.36, 10.217, 12.227], [3.861, 8.228, 14.359], [2.752, 4.752, 12.164], [3.917, 6.745, 16.749], [2.001, 3.124, 12.789], [10.378, 0.578, 16.337], [0.299, 10.363, 13.259], [1.747, 1.184, 19.767], [5.385, 8.14, 18.199], [6.506, 4.64, 14.801], [4.315, 10.306, 15.909], [1.315, 2.246, 11.242], [3.832, 1.304, 14.312], [4.962, 7.735, 11.907]]}, "structure_after_r2SCAN": {"cell_angstrom": [10.5, 10.5, 29.0], "elements": "O Si O O O Si Si Si Si O O Si O O O O Si O O O O O O Si O Si O O O O O Si O O O O Si O O Si O O Si O Si Si O O O Si Si Si Si O Si Si O Si O O O Si Si O O O O O O O O O O Hf O O O Hf Hf Hf O O O Hf O O O O Hf Hf Hf Hf O Hf Hf O O O O O Hf Hf O O O Hf Hf Hf O O O O O O O Hf O O O O O O O Hf O O Hf Hf Hf O O Hf O O O O Hf O O O O O O Hf O O O O Yb O O O Ga O O Yb Ga O Yb Ga Yb Ga O O", "tags": "10011101111111000001100011010111011110101011100001010001110100000111000122221112212121111111212211222121222122221112111221121212211122112211221211111111111111111111", "positions_angstrom": [[5.887, 0.942, 16.976], [4.524, 10.298, 5.858], [1.972, 4.996, 6.404], [5.413, 9.009, 9.551], [0.531, 9.015, 14.724], [2.992, 3.952, 9.904], [3.104, 3.962, 6.975], [9.048, 5.55, 13.536], [8.104, 7.002, 11.042], [1.041, 8.742, 10.094], [5.875, 8.315, 16.042], [2.156, 9.512, 10.956], [4.192, 4.046, 11.043], [7.418, 3.717, 10.719], [4.598, 0.019, 7.496], [3.506, 0.895, 5.195], [0.924, 6.164, 6.87], [7.426, 4.479, 6.252], [9.435, 8.549, 8.568], [10.749, 1.626, 18.153], [8.634, 0.255, 9.797], [1.912, 10.171, 6.8], [0.801, 6.593, 8.439], [9.848, 1.529, 6.203], [2.638, 8.51, 12.134], [7.926, 3.306, 12.166], [3.828, 8.836, 5.634], [0.668, 1.172, 14.433], [4.62, 3.964, 6.308], [2.242, 3.68, 20.161], [5.558, 10.193, 11.913], [0.032, 7.667, 9.4], [3.237, 8.404, 8.153], [8.556, 1.471, 16.624], [6.675, 3.438, 13.241], [1.419, 6.742, 15.947], [7.051, 1.499, 15.949], [7.57, 10.186, 7.452], [9.23, 4.096, 12.739], [2.565, 8.672, 6.678], [1.635, 0.255, 11.908], [9.697, 3.078, 6.609], [4.978, 7.119, 15.404], [7.413, 8.45, 11.12], [3.736, 7.549, 12.83], [2.15, 1.126, 6.078], [9.974, 0.565, 7.516], [9.91, 5.659, 6.486], [6.497, 2.114, 6.839], [5.845, 8.843, 11.113], [7.138, 0.727, 6.268], [9.089, 0.795, 11.249], [8.919, 4.444, 6.957], [8.658, 4.427, 8.576], [4.135, 9.626, 8.781], [7.304, 4.656, 9.428], [3.212, 10.229, 9.974], [10.687, 7.441, 15.152], [6.092, 4.233, 8.454], [6.781, 0.659, 14.623], [2.488, 2.455, 6.974], [8.942, 10.105, 8.334], [6.124, 3.7, 6.91], [1.508, 7.546, 6.196], [8.492, 1.073, 5.423], [7.212, 6.17, 9.968], [7.881, 1.648, 12.042], [9.66, 6.98, 10.579], [3.309, 4.565, 8.44], [6.03, 0.002, 5.322], [0.724, 1.404, 5.346], [1.796, 4.786, 10.684], [3.964, 2.368, 21.967], [5.714, 3.485, 22.248], [0.467, 4.895, 21.766], [5.707, 4.856, 23.717], [9.235, 0.893, 19.979], [7.538, 10.212, 19.743], [7.495, 5.278, 19.536], [7.466, 0.902, 23.357], [7.464, 10.145, 21.776], [7.055, 1.544, 19.126], [2.212, 10.106, 23.729], [5.656, 2.7, 18.162], [7.461, 7.619, 21.958], [5.665, 9.259, 20.072], [2.145, 9.005, 20.155], [9.474, 7.553, 16.21], [3.724, 10.19, 19.617], [2.413, 2.201, 14.67], [0.662, 5.059, 19.614], [2.49, 5.394, 16.828], [3.952, 4.896, 21.766], [2.256, 2.376, 18.335], [9.217, 3.484, 22.251], [9.21, 4.858, 23.718], [4.167, 1.555, 18.856], [5.651, 3.726, 20.058], [9.219, 10.106, 23.728], [5.714, 10.106, 23.731], [5.711, 8.736, 22.258], [4.005, 5.045, 19.732], [3.961, 10.144, 21.774], [4.064, 9.409, 17.839], [0.466, 2.369, 21.968], [3.957, 6.147, 23.352], [2.214, 3.486, 22.254], [0.428, 10.26, 19.669], [0.465, 10.146, 21.77], [0.46, 7.62, 21.961], [5.718, 2.049, 23.777], [2.206, 7.299, 23.781], [9.347, 3.768, 20.048], [5.544, 6.266, 19.659], [6.408, 3.053, 16.0], [3.965, 0.899, 23.357], [7.561, 9.191, 18.072], [9.598, 6.25, 19.315], [5.587, 5.858, 14.667], [2.216, 2.048, 23.785], [5.712, 7.296, 23.779], [1.055, 4.141, 17.866], [7.452, 6.629, 18.111], [7.459, 6.149, 23.347], [10.168, 1.974, 11.089], [7.456, 4.895, 21.762], [9.083, 7.855, 18.095], [9.212, 8.737, 22.254], [0.466, 0.897, 23.358], [2.643, 3.948, 15.524], [2.366, 6.053, 19.018], [8.897, 2.358, 18.647], [7.468, 2.37, 21.964], [9.207, 7.298, 23.778], [7.491, 3.863, 18.194], [2.264, 1.278, 16.585], [2.21, 8.737, 22.255], [3.959, 7.619, 21.967], [10.579, 9.38, 17.91], [3.134, 6.116, 13.195], [2.21, 4.857, 23.728], [9.215, 2.049, 23.784], [9.188, 8.878, 20.126], [0.46, 6.15, 23.351], [2.469, 2.406, 9.826], [3.905, 3.954, 17.979], [8.378, 5.158, 14.942], [10.338, 6.489, 13.862], [5.728, 1.392, 12.955], [8.059, 6.356, 12.532], [9.469, 10.096, 12.263], [4.092, 8.112, 14.371], [2.843, 4.677, 12.204], [4.184, 6.565, 16.748], [2.164, 2.996, 12.831], [10.65, 0.394, 16.374], [0.423, 10.216, 13.293], [2.048, 0.943, 19.727], [5.695, 7.907, 18.177], [6.722, 4.473, 14.819], [4.647, 10.114, 15.864], [1.44, 2.135, 11.275], [4.04, 1.138, 14.344], [5.031, 7.618, 11.865]]}, "run_times": ["melt and quench of 2 cells with the learned potential PET-MAD, 64 runs (164 atoms): 2,583 to 5,877 s each on 4 vCPUs (AMD EPYC, Intel Xeon).", "r²SCAN relaxation in VASP, 128 runs (164 atoms): 961 to 6,635 s each on 16 vCPUs (AMD EPYC, Intel Xeon).", "HSE06 single point in VASP, 4 runs (164 atoms): 1,147 to 1,885 s each on 16 vCPUs (AMD EPYC, Intel Xeon)."]}